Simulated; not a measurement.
{"title": "The binding of Ti–Ti pairs in Ir", "host": {"structure": "face-centred cubic", "space_group": "Fm-3m (225)", "sites_in_the_supercell": 108, "its_shortest_side_Å": 11.6}, "method": "Plane-wave PAW DFT in VASP 6.6.1, at 0 K and with no zero-point energy, in one periodic supercell of the ideal crystal. The learned potential PET-MAD proposed starts, and r²SCAN relaxed them. PBEsol and RPBE are single points on those structures, scaled to each one's own volume, and might themselves prefer others. All three share r²SCAN's corrections for a denser k-mesh and for elastic images. Relaxations were at a fixed lattice, at 420 eV on a 2×2×2 shifted mesh. The pairs' began shaken, and any symmetry that they nearly ended with was then made exact. The guests' values are from final single points at 500 eV, on a 4×4×4 shifted mesh, with Gaussian smearing of 0.2 eV extrapolated to none. The denser mesh is 6×6×6 shifted, with r²SCAN's density held, so VASP warns of its stress and forces, which aren't used. The potential relaxed 15 placings of the pair, and r²SCAN 3 of those: the nearest few, and the potential's lowest. So a lower form, or a bound one further apart, can have been missed. Alone, Ti was first relaxed without spin, and then given a starting moment in the final point. No lone moment over 0.15 μB lasted, and the pairs ran without spin. A run with spin began with a few cycles of PBEsol+U, which aren't meant to converge, so that its moments started full. No value has a U.", "definitions": "A binding energy is the total energy of the two lone guests' cells, less that of the pair's cell and the perfect one, so it's positive where they attract. It's corrected for each cell's elastic energy with its periodic images, by point dipoles in an anisotropic continuum, from r²SCAN's stresses and stiffness in all three methods. Each guest is on the site that r²SCAN found lowest for it alone, of those listed as tried, and may shift in a pair. Only the lowest place of each sort is given, and another, such as a second kind of void, can lie within 0.03 eV. The host lacks only the atoms that the guests replace. No further vacancy, antisite or third guest takes part, and nothing precipitates, though any of those may lie far lower. Spins are collinear, with no spin–orbit coupling. A relaxation volume is that by which the free crystal would swell, and a moment is that in the atom's own sphere. A guest's neighbours are the host's atoms up to 0.35 Å beyond its nearest. A lone guest's offset of under 0.1 Å from its site may only be left from a shaken start.", "lab_check": "Pairs of two substitutional guests narrowly missed one of our marks against measurements. For five first-neighbour pairs of In in Cu and Ag, measured by perturbed angular correlation (tabulated by Baumvol et al., Phys. Rev. B 22, 5115), r²SCAN's mean error is 0.032 eV, or 29% of their mean binding, where the mark was 30%. But its mean error in their differences is 78% of the mean difference, where the mark was 70%. The sign is right in those five, and in five of six others of In in Ag (measured by Sternik and Królas). The sixth, In–Mn, attracts in the lab, while r²SCAN finds next to no binding. No other host, and no non-metal guest, was checked.", "known_errors": "The cell's size is probably the largest error. Going from 108 to 256 atoms moved r²SCAN's binding energy of the closest pair by 0.004 eV (2%) for Al–Al in Cu and 0.005 (10%) for Cu–Cu in Al, but by 0.08 (48%) for Ti–O in Al, whose greatest fell by 0.06 (60%). So one of under about 0.1 eV may be the cell's, even where the methods agree. Relaxing at the coarser settings can leave 0.02 eV, which is 20% of a weak binding of 0.1 eV. In five cases, denser meshes moved r²SCAN's by up to 0.024 eV (at most 14% of a case's largest), and the other two methods', with the shared correction, by up to 0.04 (at most 42%). In two, a higher cutoff with harder datasets moved them by up to 0.008 eV (5%). Those tests moved a lone guest's relaxation volume by up to 1.3 Å³ (20%). A harder search with the same potential, from another seed, found no lower pair in 6 of 6 cases. All these tests were in Al or Cu, but for one of the self-consistent mesh in Mo. Halving the smearing moves a binding energy by 0.005 eV on average (5% of a weak one), and by up to 0.025. No second code has repeated these values.", "host's_volume_per_atom_Å³": {"r²SCAN": 14.3, "PBEsol": 14.09, "RPBE": 14.69}, "lone_guests_in_r²SCAN": {"Ti": {"site": "in place of Ir", "neighbours_Å": "12 Ir at 2.71", "off_its_site_Å": 0.0, "Bader_charge": 1.58, "moment_μB": 0.0, "relaxation_volume_Å³": 0.2, "principal_elastic_dipoles_eV": [0.6, 0.6, 0.6]}}, "pairs": [{"distance_Å": 2.86, "binding_energy_eV": {"r²SCAN": -0.487, "PBEsol": -0.46, "RPBE": -0.441}, "of_which_the_corrections_eV": {"for_images": 0.001, "to_the_densest_mesh": 0.028}, "r²SCAN": {"their_sites'_distance_Å": 2.72, "shared_neighbours": 4, "change_in_relaxation_volume_Å³": 0.4, "host's_largest_move_Å": 0.03, "first Ti": {"neighbours_Å": "1 Ir at 2.65, 4 Ir at 2.68, 2 Ir at 2.71, 4 Ir at 2.73", "off_its_site_Å": 0.07, "Bader_charge": 1.55}, "second Ti": {"neighbours_Å": "1 Ir at 2.65, 4 Ir at 2.68, 2 Ir at 2.71, 4 Ir at 2.73", "off_its_site_Å": 0.07, "Bader_charge": 1.55}}}, {"distance_Å": 3.81, "binding_energy_eV": {"r²SCAN": -0.069, "PBEsol": -0.065, "RPBE": -0.065}, "of_which_the_corrections_eV": {"for_images": 0.0, "to_the_densest_mesh": 0.02}, "r²SCAN": {"their_sites'_distance_Å": 3.85, "shared_neighbours": 4, "change_in_relaxation_volume_Å³": 0.1, "host's_largest_move_Å": 0.03, "first Ti": {"neighbours_Å": "4 Ir at 2.70, 4 Ir at 2.71, 4 Ir at 2.73", "off_its_site_Å": 0.02, "Bader_charge": 1.59}, "second Ti": {"neighbours_Å": "4 Ir at 2.70, 4 Ir at 2.71, 4 Ir at 2.73", "off_its_site_Å": 0.02, "Bader_charge": 1.59}}}, {"distance_Å": 4.73, "binding_energy_eV": {"r²SCAN": -0.115, "PBEsol": -0.1, "RPBE": -0.098}, "of_which_the_corrections_eV": {"for_images": 0.0, "to_the_densest_mesh": 0.012}, "r²SCAN": {"their_sites'_distance_Å": 4.72, "shared_neighbours": 2, "change_in_relaxation_volume_Å³": 0.1, "host's_largest_move_Å": 0.02, "first Ti": {"neighbours_Å": "2 Ir at 2.70, 6 Ir at 2.71, 2 Ir at 2.72, 2 Ir at 2.73", "off_its_site_Å": 0.0, "Bader_charge": 1.58}, "second Ti": {"neighbours_Å": "2 Ir at 2.70, 6 Ir at 2.71, 2 Ir at 2.72, 2 Ir at 2.73", "off_its_site_Å": 0.0, "Bader_charge": 1.58}}}], "greatest_binding_energy_of_these_eV": {"r²SCAN": -0.069, "PBEsol": -0.065, "RPBE": -0.065}, "the_methods'_agreement": {"the_closest_form": "repels in r²SCAN, PBEsol and RPBE", "each_method's_lowest_form": "repels in r²SCAN, PBEsol and RPBE", "methods_that_prefer_another_form_than_r²SCAN's_by_over_0.02_eV": "none"}, "atoms_near_r²SCAN's_lowest_pair_Å": "Ti 0.00 0.00 0.00; Ti -3.81 0.00 0.00; Ir -1.90 1.92 0.00; Ir -1.90 0.00 1.92; Ir -1.90 -1.92 0.00; Ir -1.90 0.00 -1.92; Ir 0.02 1.92 1.92; Ir -3.83 1.92 1.92; Ir 0.02 -1.92 1.92; Ir 0.02 1.92 -1.92; Ir -3.83 -1.92 1.92; Ir -3.83 1.92 -1.92; Ir 0.02 -1.92 -1.92; Ir -3.83 -1.92 -1.92; Ir -5.75 1.92 0.00; Ir -5.75 0.00 1.92; Ir 1.94 1.92 0.00; Ir 1.94 0.00 1.92; Ir -5.75 -1.92 0.00; Ir -5.75 0.00 -1.92; Ir 1.94 -1.92 0.00; Ir 1.94 0.00 -1.92", "doubts": ["Some of these results are doubtful; see the notes after them."], "notes_on_the_results": {"doubts": ["r²SCAN's binding energy is still -0.12 eV in the farthest form, so further shells, and the guests' periodic images, may matter too."]}, "run_times": ["a reference's energy against its size, by r²SCAN in VASP (1 atoms): 72 s on 32 vCPUs (AMD EPYC).", "a reference's energy against its size, by PBEsol in VASP (1 atoms): 39 s on 32 vCPUs (AMD EPYC).", "a reference's energy against its size, by RPBE in VASP (1 atoms): 39 s on 32 vCPUs (AMD EPYC).", "a relaxation by r²SCAN at the quick settings, in VASP, 5 runs (108 atoms): 676 to 2,574 s each on 32 vCPUs (AMD EPYC, Intel Xeon).", "the strained host, for its stiffness, by r²SCAN in VASP, 6 runs (1 atoms): 313 to 358 s each on 32 vCPUs (AMD EPYC, Intel Xeon).", "tests of the perfect cell for a distortion and a moment, by r²SCAN in VASP (108 atoms): 4,508 s on 32 vCPUs (AMD EPYC).", "a single point by r²SCAN at the final settings, and on a denser mesh with its density held, in VASP, 5 runs (108 atoms): 1,880 to 9,461 s each on 32 vCPUs (AMD EPYC, Intel Xeon).", "a search with the learned potential PET-MAD, 2 runs: 71 to 79 s each on 8 vCPUs (AMD EPYC).", "a single point by PBEsol at the final settings, in VASP, 5 runs (108 atoms): 328 to 2,819 s each on 32 vCPUs (AMD EPYC, Intel Xeon).", "a single point by RPBE at the final settings, in VASP, 5 runs (108 atoms): 547 to 3,813 s each on 32 vCPUs (AMD EPYC)."]}